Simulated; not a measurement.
{"formula": "Pr(ClO3)3·2H2O", "space_group": "P2_12_12_1", "property": "refractive index and optical absorption", "method": {"name": "r²SCAN+rVV10 by independent particles, moved to HSE06's gap, without excitons, local fields, phonons or spin–orbit coupling", "program": "our DFT code", "known_error": "We have no test with 4f electrons held in the core, and in our tests on 54 other crystals with direct gaps over 1.2 eV, it missed the refractive index measured below the gap by 3% on average."}, "notes": ["Local fields would lower the index and the absorption most for light polarised perpendicular to its layers. In our tests on four layered semiconductors, that index less the one within the layers was 0.2 to 0.6 too high, so a large birefringence may be half the real one, and a small one many times too small or of the wrong sign. The 4f electrons of Pr are held in the core, so every transition from or to them is missing, and the real crystal can absorb light below these onsets.", "The onsets share the error of HSE06's gap. In our tests on 19 crystals other than halides to which it gave over 6 eV, HSE06 missed the measured gap, mostly an edge of absorption, by 0.65 eV on average, and was usually too narrow.", "The remaining notes are on the crystal's structure and ground state.", "Pr is calculated as trivalent, with its 4f electrons held in the core, so their moment and levels are left out. Its PAW file is pslibrary's, regenerated with an added f projector that was set by agreement with VASP.", "Pr's filled 4f level can really lie above the anions' bands, and narrow the gap greatly.", "The gap in r²SCAN+rVV10 is usually too narrow, unless a real 4f level lies inside it."], "values": {"refractive_index_at_long_wavelengths": 1.68, "electronic_permittivity": 2.83, "refractive_index_at_589_nm": 1.7, "refractive_index_at_589_nm_by_polarisation": {"along a": 1.76, "along b": 1.68, "along c": 1.66}, "birefringence_at_long_wavelengths": 0.094, "birefringence_at_589_nm": 0.099, "abbe_number": 54, "onset_of_direct_absorption_at_1_per_μm_eV": 7.01, "onset_above_band_gap_eV": 0.04, "onset_of_direct_absorption_at_10_per_μm_eV": 7.32, "direct_absorption_at_589_nm_per_μm": 0, "efficiency_of_an_ideal_solar_cell_0.5_μm_thick_by_direct_absorption_percent": 0.0}, "structure": {"cell": {"a": 5.771, "b": 12.261, "c": 12.909}, "sites": [["Pr", "4a", 0.2433, 0.0032, 0.2376], ["H", "4a", 0.0617, 0.1278, 0.5508], ["H", "4a", 0.0607, 0.8826, 0.4412], ["H", "4a", 0.1898, 0.0767, 0.9668], ["H", "4a", 0.2114, 0.81, 0.0762], ["Cl", "4a", 0.2194, 0.6961, 0.7672], ["Cl", "4a", 0.2392, 0.6305, 0.3973], ["Cl", "4a", 0.2574, 0.5772, 0.0955], ["O", "4a", 0.0047, 0.3975, 0.6345], ["O", "4a", 0.0193, 0.5643, 0.4128], ["O", "4a", 0.0467, 0.3547, 0.2657], ["O", "4a", 0.0632, 0.6217, 0.7084], ["O", "4a", 0.0809, 0.4556, 0.8757], ["O", "4a", 0.0983, 0.5982, 0.1857], ["O", "4a", 0.2039, 0.1236, 0.5914], ["O", "4a", 0.2028, 0.6626, 0.0179], ["O", "4a", 0.1856, 0.9293, 0.4164], ["O", "4a", 0.2034, 0.32, 0.9974], ["O", "4a", 0.2377, 0.7952, 0.7018]], "relaxed_in": "r²SCAN+rVV10", "starting_structure": "a calculated one from the Materials Project"}, "ground_state": {"method": "r²SCAN+rVV10", "program": "our DFT code", "energy_above_hull_meV_per_atom": 76, "magnetic_order_without_4f_moments": "none"}, "notes_on_the_results": {"notes": ["Every transition is moved up by 1.27 eV, which makes the least direct gap 6.97 eV, as in HSE06. That is also its band gap.", "The transition across r²SCAN+rVV10's least direct gap, at Γ, is weak: its Kane energy 2|p|²/m is 0.02 eV, as a mean over polarisations (0.00 along a, 0.00 along b and 0.06 along c). That is summed over the 2 transitions within about 0.03 eV of the lowest. The first transition at that point whose mean Kane energy is 1 eV or more lies 0.39 eV higher.", "The polarisations' onsets lie close together: their spread, from where one reaches 1 per μm to where all do, is 0.01 eV.", "Up to 14 eV, the mean ε₂, smoothed by 0.1 eV, has peaks of 3.8 at 7.8 eV and 3.7 at 10.2 eV."]}, "run_times": {"this_property": ["Our DFT code, HSE06 single point with band energies (76 atoms, 6 k-points, bands at 7 k-points): 8.0 min on 32 vCPUs (AMD EPYC).", "Our DFT code, r²SCAN+rVV10 single point with independent-particle optics (76 atoms, 24 k-points, 12-point k-mesh for the optics, 442 bands, k·p interpolation between the k-points): 1.9 min on 16 vCPUs (AMD EPYC).", "Our DFT code, r²SCAN+rVV10 single point with independent-particle optics (76 atoms, 24 k-points, 1 k-point for the optics, 164 empty bands): 74 s on 16 vCPUs (AMD EPYC).", "Together these used 5.1 vCPU-hours."]}}